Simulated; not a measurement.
{"formula": "Ni4PtIn", "space_group": "F-43m", "property": "optical response and colour of a metal", "method": {"name": "r²SCAN", "program": "dft", "known_error": "In our tests on 21 metals, its reflectance near 633 nm missed the measured one by 4 percentage points in the median, but by 19 to 28 in copper, TiN and AuAl₂, and in an earlier test by 38 in VN."}, "notes": ["The spectrum is that of independent particles, without local fields or spin–orbit coupling. The free electrons' damping isn't calculated, but taken as 0.1 eV. The transitions between bands are smeared by 0.1 eV, and their lifetimes, which would smooth peaks and dips, are left out.", "A reflectance is a flat surface's at normal incidence, and the colour is that of its mirror reflection in daylight. They and ε are means over polarisations. The film is free-standing and has that mean ε, and the sunlight is AM1.5G. The sphere is far smaller than the wavelength, and a value for a range is a mean over photon energy.", "These are the figures of the magnetic order that is given, and can change much with that order. The plasma energy and colour can be far off if the moments are false.", "The lowest plasmon is taken as the first energy at which ε₁ rises through zero with an ε₂ under 2, or under 5 if that zero is sharp."], "caution": "The crystal's structure or ground state is in some doubt; see the notes after the results.", "values": {"unscreened_plasma_energy_of_free_electrons_eV": 4.87, "lowest_plasmon_eV": null, "interband_onset_eV": null, "reflectance_percent": {"450 nm": 57, "550 nm": 63, "633 nm": 64, "650 nm": 64}, "permittivity_at_633_nm": {"ε1": -8.9, "ε2": 21}, "interband_ε2": {"0.5 eV": 94, "0.75 eV": 51, "1 eV": 38, "1.25 eV": 31, "1.5 eV": 25, "2 eV": 20, "3 eV": 10, "5 eV": 5.4}, "plasmonic_quality_−ε1/ε2_at_633_nm": 0.43, "colour_CIELAB": {"L*": 83, "a*": -1, "b*": 5, "C*": 5}, "sunlight_absorbed_by_an_opaque_piece_percent": 33, "daylight_through_a_10_nm_film_percent": 23, "absorption_of_a_small_sphere_in_water_um2_per_um3": {"400 to 700 nm": 18, "700 to 1350 nm": 4.4}, "mean_interband_ε2_from_800_to_2500_nm": 43}, "structure": {"cell": {"a": 6.725}, "sites": [["Ni", "16e", 0.6258, 0.6258, 0.6258], ["Pt", "4a", 0, 0, 0], ["In", "4c", 0.25, 0.25, 0.25]], "relaxed_in": "r²SCAN", "starting_structure": "a calculated one from the Alexandria database"}, "ground_state": {"method": "r²SCAN", "program": "dft", "energy_above_hull_meV_per_atom": 135, "magnetic_order": "ferromagnetic"}, "notes_on_the_results": {"notes": ["The mean ε₁ first rises through zero at 4.74 eV, but with an ε₂ of 5.2 that is too damped to count as a plasmon. The mean ε has no plasmon up to 24 eV.", "Up to 8 eV, the mean ε₂ of the transitions between bands has a local peak of 8.8 at 5.8 eV. It is already over 1 at 0.3 eV, the lowest energy that is looked at, so no onset is given.", "Between 0.5 and 5 eV, a small sphere of it in water absorbs with its most prominent peak at 4.36 eV, where its cross-section for each volume is 78 μm² per μm³ and ε is −1.8 + 5.4i. The sphere's plasmon needs ε₁ near −3.5 and a small ε₂.", "The remaining notes are on the crystal's structure and ground state.", "DFT often gives a metal weak moments that the real one lacks, so this one's may not be real."]}, "run_times": {"this_property": ["r²SCAN single point with independent-particle optics (6 atoms, 12×12×12 k-mesh, 104 bands, k·p interpolation between the k-points, spin-polarised): 2.6 min on 4 vCPUs (Intel Xeon)."]}}